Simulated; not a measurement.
{"formula": "C10H8Br2Cl2CuN2", "space_group": "P2_1/c", "property": "Bader charges", "method": {"name": "r²SCAN+rVV10, with Bader's analysis of the density", "program": "our DFT code", "known_error": "In our tests on over 100 crystals, our DFT code's and VASP's mean charges of an element differed by 0.01 e in the median, and by about 0.3 e at most, in perchlorates, where our DFT code's match a calculation with all the electrons."}, "notes": ["Sites are numbered by element in the order of the structure's list, and are given only where an element's atoms differ by 0.05 e or more.", "A Bader charge is not an oxidation state: in a salt it's usually smaller, and in an alloy it also counts how the atoms share the space.", "Our own script averages the atoms' charges, and gives any maximum of the density on a bond between two like atoms of a non-metal or metalloid to those atoms.", "The remaining notes are on the crystal's structure and ground state.", "r²SCAN binds monovalent Cu in halides too weakly against divalent Cu and the metal, by 0.3 to 0.5 eV for each Cu atom in our tests against measurement. So it makes the real CuCl, CuBr and CuI unstable, and halides with less Cu too stable.", "Without a U, the gap in r²SCAN+rVV10 of a compound with moments on an open d shell can be several times too narrow.", "r²SCAN+rVV10 can choose the wrong magnetic order, or give one to a crystal that really has none."], "values": {"mean_charges_e": {"N": -1.31, "H": 0.12, "Cu": 1.06, "C": 0.2, "Br": -0.05, "Cl": -0.65}, "charges_of_unlike_sites_e": {"C1": 0.01, "C2": 0.53, "C3": 0.57, "C4": -0.1, "C5": -0.01}, "mean_basin_volumes_Å3": {"N": 12.0, "H": 5.7, "Cu": 11.0, "C": 10.2, "Br": 34.1, "Cl": 29.6}}, "structure": {"cell": {"a": 3.791, "b": 13.774, "c": 11.903, "beta": 90.66}, "sites": [["N", "4e", 0.0038, 0.1395, 0.9556], ["H", "4e", 0.009, 0.0912, 0.3652], ["H", "4e", 0.2177, 0.6077, 0.6985], ["H", "4e", 0.2256, 0.1823, 0.1068], ["H", "4e", 0.232, 0.7188, 0.2617], ["Cu", "2a", 0, 0, 0], ["C", "4e", 0.0072, 0.1667, 0.3909], ["C", "4e", 0.12, 0.6658, 0.6457], ["C", "4e", 0.1277, 0.2074, 0.0261], ["C", "4e", 0.134, 0.1956, 0.4954], ["C", "4e", 0.1248, 0.7381, 0.1801], ["Br", "4e", 0.3088, 0.104, 0.6004], ["Cl", "4e", 0.361, 0.5358, 0.3514]], "relaxed_in": "r²SCAN+rVV10", "starting_structure": "a measured one from the Crystallography Open Database"}, "ground_state": {"method": "r²SCAN+rVV10", "program": "our DFT code", "energy_above_hull_meV_per_atom": 294, "magnetic_order": "antiferromagnetic"}, "run_times": {"this_property": ["Our DFT code, r²SCAN+rVV10 single point with Bader charges (100 atoms, 32 k-points, spin-polarised): 4.3 min on 16 vCPUs (Intel Xeon)."]}}